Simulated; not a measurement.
{"formula": "RbK4Br5", "space_group": "I4/mmm", "property": "relaxed structure and formation energy", "method": {"name": "r²SCAN+rVV10", "program": "dft"}, "notes": ["A learned potential took the relaxation's first steps, and DFT finished it. No distortion of lower symmetry was looked for, except any that an order of spins or orbitals brings, so the crystal may be unstable against one.", "The hull is built from a list of measured and predicted phases of these elements, in the same method. Most of those were relaxed by a learned potential and then loosely by DFT, which in a few left the potential's cell as it was.", "A label such as K1 counts that element's sites, in the structure's order.", "The formation energy is relative to bcc Rb, bcc K and solid Br₂.", "The gap of a halide in r²SCAN+rVV10 is typically 25 to 35% too narrow, by our tests."], "values": {"formation_energy_eV_per_atom": -1.975, "energy_above_hull_meV_per_atom": 5, "cohesive_energy_eV_per_atom": 3.17, "band_gap_eV": 4.99, "gap_is_direct": true, "least_direct_gap_eV": 4.99, "density_g_per_cm3": 2.95, "volume_Å3_per_atom": 36.09, "magnetic_order": "none", "dimensions_of_bonding": 3, "is_polar": false, "nearest_neighbours_Å": {"K–Br": 3.25, "Rb–Br": 3.31}, "neighbours": {"Rb": "6 Br (4 at 3.31 and 2 at 3.38 Å) [RbBr₆ octahedron]", "K1": "6 Br (1 at 3.25, 1 at 3.26 and 4 at 3.31 Å) [KBr₆ octahedron]", "K2": "6 Br (1 at 3.27, 4 at 3.31 and 1 at 3.34 Å) [KBr₆ octahedron]", "Br1": "4 Rb at 3.31 Å and 2 K at 3.34 Å", "Br2": "5 K (1 at 3.25 and 4 at 3.31 Å) and 1 Rb at 3.38 Å", "Br3": "6 K (1 at 3.26, 1 at 3.27 and 4 at 3.31 Å)"}, "lowest_mixture_of_other_formulas": [{"formula": "KBr", "space_group": "Fm-3m", "share_of_atoms": 0.8, "formation_energy_eV_per_atom": -1.979, "structure_is_from": "the Materials Project"}, {"formula": "RbBr", "space_group": "Pm-3m", "share_of_atoms": 0.2, "formation_energy_eV_per_atom": -1.985, "structure_is_from": "the Materials Project"}], "energy_above_that_mixture_meV_per_atom": 5}, "structure": {"cell": {"a": 4.676, "c": 33.008}, "sites": [["Rb", "2a", 0, 0, 0], ["K", "4e", 0, 0, 0.2009], ["K", "4e", 0, 0, 0.3989], ["Br", "2b", 0, 0, 0.5], ["Br", "4e", 0, 0, 0.1024], ["Br", "4e", 0, 0, 0.2998]], "relaxed_in": "r²SCAN+rVV10", "before_relaxation": {"source": "a calculated one from the Alexandria database", "space_group": "I4/mmm", "cell": {"a": 4.779, "c": 33.742}, "sites": [["Rb", "2a", 0, 0, 0], ["K", "4e", 0, 0, 0.2007], ["K", "4e", 0, 0, 0.3988], ["Br", "2b", 0, 0, 0.5], ["Br", "4e", 0, 0, 0.1025], ["Br", "4e", 0, 0, 0.2995]]}}, "notes_on_the_results": {"notes": ["The RbBr in the mixture lies 3 meV per atom below its usual form, which is in space group Fm-3m (COD 9009737).", "Another structure of this formula, one from Alexandria in space group Immm, lies 1 meV per atom below the crystal, which counts as a tie, and has nearly the same volume.", "No moments survive from a start with parallel spins.", "The band gap is direct, at Γ."], "on_the_method": {"known_error": "On compounds with a large volume per atom in our tests, it missed measured formation enthalpies by 0.06 eV per atom and volumes by 1.7% on average. Its competing phases and elements may have used any of our builds. Put on one zero, their energies agreed within 0.13 meV per atom in nine of ten, but about one magnetic run in fifty ended in another state."}}, "run_times": {"relaxation_and_ground_state": ["The learned potential PET-MAD, first guess at the structure, which DFT may not use (10 atoms): 7 s on 4 vCPUs (AMD EPYC).", "r²SCAN+rVV10 single point (10 atoms, 25 k-points, spin-polarised): 17 s on 4 vCPUs (Intel Xeon).", "r²SCAN+rVV10 relaxation (10 atoms, 25 k-points, 5 steps): 10 s on 4 vCPUs (Intel Xeon).", "r²SCAN+rVV10 relaxation (10 atoms, 128 k-points, 2 steps): 6 s on 16 vCPUs (Intel Xeon).", "r²SCAN+rVV10 single point with band energies (10 atoms, 25 k-points, bands at 49 k-points): 8 s on 16 vCPUs (Intel Xeon).", "r²SCAN+rVV10 single point with band energies (10 atoms, 25 k-points, bands at 3 k-points): 5 s on 4 vCPUs (Intel Xeon).", "Together these used 6.3 vCPU-minutes."]}}